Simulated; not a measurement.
{"formula": "Pb0.938V0.062O", "space_group": "P4/nmm", "property": "random alloy", "of": {"alloy": "Pb1-xVxO", "x": 0.062}, "method": {"name": "r²SCAN+rVV10 on a special quasirandom cell of 64 atoms, at 0 K and without the entropy of mixing", "program": "The DFT code, and icet 4.0 for the arrangement", "known_error": "We have no test on such alloys, and in our tests on eight alloys of two metals, the mixing energy missed the measured or fitted one by 17 meV per atom on average, and by 48 in Cu–Au."}, "notes": ["In our tests two codes' mixing energies differed by up to 1.3 meV per atom, which here would be 0.04 eV in the interaction parameter.", "The cell's spins were started in the antiferromagnetic order that was found for VO. No other start was tried, so a lower state may exist, and a real alloy's spins may be disordered. The mixing energy is taken from each end member's own lowest state, which for PbO has no moments.", "In our tests on metals, r²SCAN made strong magnets' moments 14% too large on average, and gave moments to many that have no magnetic order, which can also shift a mixing energy.", "Without a U, r²SCAN's gap in a compound with moments on an open d shell can be several times too narrow, or missing.", "The cell holds only 2 V atoms, so it is a rough stand-in for a random alloy.", "The distances are means over each shared site's 4 nearest atoms.", "The formation energy is relative to fcc Pb, bcc V and O₂ molecules."], "caution": "Some of these results are doubtful; see the notes after them.", "structure": {"origin_choice": 2, "cell": {"a": 3.976, "c": 4.937}, "sites": [[{"Pb": 0.938, "V": 0.062}, "2c", 0.25, 0.25, 0.2309], ["O", "2a", 0.75, 0.25, 0]], "relaxed_in": "r²SCAN+rVV10", "starting_structure": "one between the relaxed PbO and VO, both begun in the structure of PbO, which is a measured one from the Crystallography Open Database"}, "values": {"mixing_energy_meV_per_atom": 11.1, "interaction_parameter_eV_per_shared_site": 0.379, "formation_energy_eV_per_atom": -1.296, "net_spin_moment_μB_per_atom": null, "mean_sizes_of_spin_moments_in_atomic_spheres_μB": {"V": 1.73}, "density_g_per_cm3": 9.09, "volume_Å3_per_atom": 19.49, "volume_above_vegards_law_percent": 0.9, "mean_nearest_neighbour_distances_Å": {"Pb–O": 2.32, "V–O": 1.98}}, "ground_state": {"method": "r²SCAN+rVV10", "program": "dft", "energy_above_hull_meV_per_atom": 88}, "notes_on_the_results": {"notes": ["The cell has no gap in r²SCAN+rVV10, so HSE06 wasn't run.", "By a learned potential, VO would distort in this structure and gain 103 meV per atom. Its energy and volume leave that out, while the alloy's cell was free to distort, so the mixing energy may be too low, and the departure from Vegard's law may be the distortion's.", "Among measured and predicted phases the hull is of PbO (P4/nmm), Pb4V2O9 (Pnma) and Pb, and lies 77 meV per atom below the end members in this structure, from which the mixing energy is taken.", "The mixing energy takes the end members on the cell's own k-points, and would be 11.1 meV per atom with them on their usual meshes. In our tests on small cells of metals, the k-points left errors of up to 4 meV per atom in the mixing energy.", "The cell's net moment of 0.09 μB per atom doesn't count as a value, since it depends on how this one arrangement shares the atoms between the two directions of spin.", "The structure is the supercell's average, in PbO's symmetry, and the atoms lie up to 0.72 Å from its sites. A learned potential took the relaxation's first steps, and DFT finished it."]}, "run_times": {"this_property": ["r²SCAN+rVV10 single point, 2 runs (4 atoms): 2 s (72 k-points) and 3 s (96 k-points, spin-polarised) on 4 vCPUs (AMD EPYC).", "r²SCAN+rVV10 relaxation, 3 runs (4 atoms): from 3 s (108 k-points, 4 steps) to 4 s (490 k-points, 2 steps) on 4 vCPUs (AMD EPYC), summing to 11 s.", "r²SCAN+rVV10 single point with band energies, 2 runs (4 atoms, 108 k-points): 3 s (bands at 13 k-points) and 5 s (bands at 89 k-points) on 4 vCPUs (AMD EPYC).", "r²SCAN+rVV10+SOC single point with band energies (4 atoms, 72 k-points, bands at 13 k-points): 3 s on 4 vCPUs (AMD EPYC).", "The learned potential PET-OMat, first guess at the structure, which DFT may not use (4 atoms): 10 s on 4 vCPUs (AMD EPYC).", "r²SCAN+rVV10 single point, 34 runs: from 5 s (4 atoms, 384 k-points, light settings) to 25 s (4 atoms, 1,920 k-points) on 4 vCPUs (AMD EPYC), summing to 4.3 min.", "r²SCAN+rVV10 single point, 5 runs (spin-polarised): from 5 s (8 atoms, 800 k-points) to 8.4 min (64 atoms, 120 k-points) on 16 vCPUs (AMD EPYC), summing to 8.9 min.", "r²SCAN+rVV10 relaxation, 11 runs (spin-polarised): from 7 s (8 atoms, 392 k-points, 4 steps) to 10 min (64 atoms, 48 k-points, 6 steps) on 16 vCPUs (AMD EPYC), summing to 13 min.", "r²SCAN+rVV10 relaxation, 5 runs (4 atoms, spin-polarised): from 8 s (256 k-points, 2 steps) to 20 s (720 k-points, 7 steps) on 4 vCPUs (AMD EPYC), summing to 74 s.", "r²SCAN+rVV10 single point with band energies (8 atoms, 800 k-points, bands at 205 k-points, spin-polarised): 9 s on 16 vCPUs (AMD EPYC).", "The learned potential PET-OMat, relaxations of the shaken end members, with the choice of their supercell (64 atoms): 2.8 min on 4 vCPUs (AMD EPYC).", "icet and the learned potential PET-OMat, search for a special quasirandom structure, and its relaxation to start DFT from (64 atoms): 77 s on 4 vCPUs (AMD EPYC).", "r²SCAN+rVV10 relaxation, unconverged (64 atoms, 48 k-points, spin-polarised, 7 steps): 19 min on 16 vCPUs (AMD EPYC).", "Together these used 11 vCPU-hours.", "Of these, the runs added for a random alloy's supercell (methods run: r²SCAN+rVV10, a learned potential) used 11 vCPU-hours.", "A calculation may also rest on runs that weren't added for it.", "Its runs, timed or not, include those on its pure end members."]}}